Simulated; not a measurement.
{"formula": "K8I3BrCl4", "space_group": "R-3m", "property": "band gap", "method": {"name": "HSE06, without phonons or spin–orbit coupling, but for the values that name the coupling", "program": "dft"}, "notes": ["Whether the gap is direct is left open, since the calculated cell is nearly 4 copies of a smaller one, whose bands it folds together.", "The change that spin–orbit coupling makes to the gap is from HSE06 made self-consistent with it."], "values": {"band_gap_eV": 5.03, "gap_type": null, "least_direct_gap_eV": null, "band_gap_with_spin_orbit_eV": 4.72}, "structure": {"cell": {"a": 9.272, "c": 22.8}, "sites": [["K", "6c", 0, 0, 0.2604], ["K", "18h", 0.1628, 0.8372, 0.5914], ["I", "9d", 0.5, 0, 0.5], ["Br", "3b", 0, 0, 0.5], ["Cl", "3a", 0, 0, 0], ["Cl", "9e", 0.5, 0, 0]], "relaxed_in": "r²SCAN+rVV10", "starting_structure": "a calculated one from the Alexandria database"}, "ground_state": {"method": "r²SCAN+rVV10", "program": "dft", "energy_above_hull_meV_per_atom": 19, "band_gap_eV": 4.47, "band_gap_with_spin_orbit_eV": 4.19, "magnetic_order": "none"}, "notes_on_the_results": {"on_the_method": {"known_error": "In our tests on ten ionic halides to which it gave 4 to 6 eV, HSE06 was 1.1 to 2.6 eV narrower than the measured band gap."}}, "run_times": {"this_property": ["HSE06 single point, 2 runs (16 atoms): 10 s (9 k-points) and 16 s (2×2×2 k-mesh) on 16 vCPUs (Intel Xeon).", "HSE06+SOC single point (16 atoms, 9 k-points): 68 s on 16 vCPUs (Intel Xeon).", "Together these used 25 vCPU-minutes."]}}